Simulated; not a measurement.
{"formula": "AgReBr6", "space_group": "R-3", "property": "magnetocrystalline anisotropy and orbital moments", "method": {"name": "r²SCAN with spin–orbit coupling, by second variation with a local stand-in for r²SCAN's exchange–correlation kernel in the spins' response", "program": "dft", "known_error": "On 20 ferromagnetic metals in our tests, given their measured structures and orders, it had the measured easy direction for 15 and the anisotropy constant within a factor of two for 10, but another order can reverse its sign."}, "notes": ["These values belong to the calculated collinear order, which may well not be the real one, and another order would have others.", "The finest k-mesh has 1,728 points, with 123 empty bands and a smearing of 0.1 eV.", "The remaining notes are on the crystal's structure and ground state.", "Without a U, r²SCAN+rVV10 can turn an insulating oxide or halide with moments into a metal.", "The magnetic orders were compared without spin–orbit coupling, which is strong on Re, and can change which is lowest.", "r²SCAN+rVV10 can give a metal moments that are too large, or that the real one lacks, and can choose the wrong order."], "caution": "The crystal's structure or ground state is in some doubt; see the notes after the results.", "structure": {"cell": {"a": 6.446, "c": 17.81}, "sites": [["Ag", "3a", 0, 0, 0], ["Re", "3b", 0, 0, 0.5], ["Br", "18f", 0.005, 0.3633, 0.0873]], "relaxed_in": "r²SCAN+rVV10", "starting_structure": "a calculated one from the Open Quantum Materials Database"}, "values": {"anisotropy_constant_MJ_per_m3": null}, "ground_state": {"method": "r²SCAN+rVV10", "program": "dft", "energy_above_hull_meV_per_atom": 8, "magnetic_order": "ferromagnetic"}, "notes_on_the_results": {"notes": ["None of the figures below is given as a value, since it is an oxide or a halide that comes out as a metal, which is often false and then spoils the anisotropy.", "Spin–orbit coupling is added to the collinear state by second variation. In r²SCAN the spin moments within atomic spheres are Re 1.43 μB. The net spin moment gives μ₀M = 0.11 T.", "The easy axis comes out as c. Spins at right angles to it, along a, cost 5.12 meV per magnetic atom more, so K = 3.84 MJ/m³, to within about 0.62 from the k-points and their smearing.", "Orbital moments within atomic spheres, in second variation, with the spins along c and then along a, and positive where parallel to the atom's spin: Re −0.174 and −0.168; Br −0.008 and −0.004 μB.", "The remaining notes are on the crystal's structure and ground state.", "The Re ions lie on a symmetry axis and, by a rough count from the net moment, may have their d level partly filled. Uniform strains that split it led to no clearly lower state, but no run started from a Jahn–Teller distortion that alternates from ion to ion. So r²SCAN+rVV10 could have missed a gap that needs such a distortion, or an order of the orbitals or charges."]}, "run_times": {"this_property": ["r²SCAN single point with force-theorem magnetic anisotropy, 2 runs (8 atoms, 6×6×6 k-mesh, spin-polarised): 14 s and 2.8 min (12×12×12 k-mesh for the non-self-consistent bands) on 16 vCPUs.", "pymatgen, Ewald sums of magnetic dipoles: 1 s on 4 vCPUs (AMD EPYC).", "Together these used 49 vCPU-minutes."]}}